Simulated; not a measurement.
{"material": "amorphous Ta₀.₆Hf₀.₄O₂.₃ on monolayer MoS₂", "family": "amorphous insulators on monolayer channels", "design": {"channel": "MoS2", "host": "Ta", "guest": "Hf", "share": 0.4, "nitrogen": 0}, "what": "one periodic stack of amorphous Ta₀.₆Hf₀.₄O₂.₃ and monolayer MoS₂, with two interfaces", "formula": "Hf13Mo12Ta20H8O80S24", "method": "A stack is periodic, with one perfect trigonal prismatic sheet of 12 formula units between the two faces of a film of the insulator. The film was melted and quenched alone by the learned potential PET-MAD, with every mass set to 25 u, and four hydrogens on each face, which extra anions balance (two H₂O in an oxide). Restraints kept it within 21 Å, the anions apart, and each hydrogen on an anion near its face. That potential, with D3's dispersion, laid the sheet on the film and set the stack's height. Then r²SCAN+rVV10 relaxed its atoms for up to about eight steps at Γ, and r²SCAN at one other k-point lined up the sheet and the film's middle by the potentials at their atoms. The insulator's edges are medians over 6 cells of the glass alone, which PET-MAD quenched and r²SCAN relaxed. They are from PBE0 with 1/ε∞ of exact exchange, in one snapshot of PET-MAD's zero-point and 300 K vibrations. The sheet is cut from the 2H crystal, as r²SCAN+rVV10 relaxes that. Its edges are the free sheet's in HSE06, each moved as spin–orbit coupling moves r²SCAN's. The code is our DFT code, but for the crystal, the spin–orbit shifts and the glass's ε∞, which are VASP's.", "check_against_measurements": {"summary": "This method failed its check, against 20 barriers for holes by photoemission on MoS₂ and WS₂ of one or more layers. A change of insulator was 1.31 eV off (root mean square), where 0.5 was allowed and predicting no change gives 1.28. The values were 1.0 eV off, and the worst, one each of TiO₂ and ZnO, 2.5 eV. Three changes of channel on silica were 0.95 eV off, against 0.57. Six conduction edges by internal photoemission were from 0.4 eV too low to 1.4 eV too high. These figures are from before hydrogen was tethered to the anions in the melt. The channel's gap, which the barrier for electrons subtracts, is unchecked, as are the density, the permittivity and the bonds.", "properties": {}}, "caveats": ["The barriers rest on the dipoles of the film's faces, which the potential and the assumed amount of hydrogen set, and the standard errors leave that out. The potential feels no long-range field, and nothing keeps a film unpolarised. So a stack's barriers are for the film's middle, between faces whose own can differ by 2 eV. An insulator that is grown on a sheet may meet it quite differently, and its screening of the sheet's gap isn't included.", "A stack has a gap if r²SCAN gives it over 0.3 eV at its one k-point. The others are averaged in, and the mean is unsound if they are the majority.", "By our own rule, a cell is partly crystallised if its cations' strongest Bragg peak is over half a perfect crystal's. Glassy ones have 0.15 to 0.4 of it, and some lie between.", "The hybrid's gaps of these glasses can miss those of real films by about 2 eV either way. Silica's is 9.9 eV against a measured 8.9 (Afanas'ev and Stesmans, 2000).", "The quick quench leaves defects in some films, such as molecules of water, or silicon with under four anions."], "this_stack": {"electron_barrier_ev": 1.868, "hole_barrier_ev": 1.676, "r2scan_gap_at_one_k_point_ev": 2.146}, "mean_of_all_stacks": {"electron_barrier_ev": 1.571, "hole_barrier_ev": 1.972, "percent_with_a_gap": 100.0}, "partly_crystallised": false, "strongest_bragg_peak_of_the_cations": 0.333, "closest_pair_across_without_hydrogen": {"atoms": "S–O", "angstrom": 3.13}, "hydrogens_on_no_anion": 0, "oxygens_with_two_or_more_hydrogens": 1, "quench_ps": 13.8, "structure_from_learned_potential": {"lattice_angstrom": [[11.0, 0.0, 0.0], [-5.5, 9.526, 0.0], [0.0, 0.0, 27.744]], "sites_fractional": [["Mo", 0.1823, 0.6791, 0.0561], ["S", 0.8475, 0.3454, 0.9993], ["S", 0.8492, 0.3457, 0.1114], ["Mo", 0.3489, 0.0121, 0.0562], ["S", 0.0157, 0.6788, 0.9999], ["S", 0.0144, 0.6786, 0.1116], ["Mo", 0.1827, 0.1789, 0.0547], ["S", 0.8479, 0.8442, 0.9996], ["S", 0.8486, 0.8459, 0.1116], ["Mo", 0.3493, 0.5126, 0.0557], ["S", 0.0151, 0.1786, 0.9988], ["S", 0.0169, 0.1806, 0.11], ["Mo", 0.5162, 0.8455, 0.0566], ["S", 0.1835, 0.5139, 0.9996], ["S", 0.1816, 0.5114, 0.1115], ["Mo", 0.5158, 0.3458, 0.0556], ["S", 0.1821, 0.0106, 0.9995], ["S", 0.1809, 0.0126, 0.1114], ["Mo", 0.6817, 0.6783, 0.0559], ["S", 0.3502, 0.347, 0.9994], ["S", 0.3482, 0.3451, 0.1113], ["Mo", 0.8483, 0.0117, 0.0553], ["S", 0.5158, 0.6796, 0.0001], ["S", 0.5154, 0.6782, 0.1121], ["Mo", 0.6819, 0.1787, 0.0557], ["S", 0.351, 0.846, 0.001], ["S", 0.3489, 0.8459, 0.1125], ["Mo", 0.848, 0.5116, 0.0555], ["S", 0.515, 0.1785, 0.9999], ["S", 0.5159, 0.1799, 0.1118], ["Mo", 0.0146, 0.8449, 0.0556], ["S", 0.6818, 0.5123, 0.9997], ["S", 0.682, 0.5119, 0.1117], ["Mo", 0.0153, 0.3462, 0.0548], ["S", 0.6806, 0.0113, 0.9999], ["S", 0.6834, 0.0134, 0.112], ["O", 0.4523, 0.095, 0.3956], ["O", 0.7777, 0.6636, 0.8016], ["O", 0.4301, 0.5625, 0.5248], ["O", 0.4119, 0.8195, 0.8123], ["O", 0.2691, 0.9103, 0.3003], ["O", 0.0558, 0.0056, 0.2693], ["Hf", 0.2982, 0.4127, 0.4745], ["Ta", 0.9761, 0.2647, 0.5206], ["O", 0.0386, 0.53, 0.6185], ["O", 0.2429, 0.3579, 0.3962], ["Hf", 0.4966, 0.9505, 0.7544], ["O", 0.8835, 0.2391, 0.7875], ["O", 0.4533, 0.5422, 0.3239], ["O", 0.4766, 0.7812, 0.7154], ["O", 0.0257, 0.958, 0.4339], ["Hf", 0.6292, 0.5832, 0.5175], ["O", 0.2434, 0.3574, 0.7271], ["O", 0.8211, 0.2337, 0.4816], ["O", 0.9491, 0.7167, 0.5695], ["O", 0.2086, 0.605, 0.712], ["Ta", 0.2417, 0.8023, 0.832], ["O", 0.1206, 0.9654, 0.5215], ["Ta", 0.6217, 0.4911, 0.7788], ["O", 0.7671, 0.851, 0.4043], ["O", 0.6783, 0.3455, 0.4288], ["Ta", 0.6182, 0.5025, 0.3305], ["O", 0.8695, 0.2508, 0.288], ["O", 0.5614, 0.0942, 0.3033], ["O", 0.714, 0.5972, 0.384], ["Ta", 0.9554, 0.6724, 0.7923], ["O", 0.8242, 0.7434, 0.4863], ["O", 0.0716, 0.2366, 0.4646], ["O", 0.0743, 0.8328, 0.8313], ["O", 0.7385, 0.1349, 0.3792], ["Ta", 0.9321, 0.1104, 0.6155], ["Ta", 0.8482, 0.4167, 0.462], ["Hf", 0.9665, 0.1321, 0.2794], ["O", 0.936, 0.0696, 0.5437], ["Ta", 0.1264, 0.9449, 0.3177], ["O", 0.1847, 0.5585, 0.3471], ["O", 0.455, 0.032, 0.6937], ["O", 0.9708, 0.9462, 0.6143], ["O", 0.0097, 0.7511, 0.7343], ["O", 0.5962, 0.3547, 0.8218], ["O", 0.1037, 0.6249, 0.8131], ["O", 0.5342, 0.8575, 0.3594], ["O", 0.9868, 0.7946, 0.3504], ["O", 0.5036, 0.4451, 0.4623], ["O", 0.5662, 0.6265, 0.6786], ["O", 0.6161, 0.4211, 0.7163], ["Hf", 0.3399, 0.4341, 0.5857], ["Ta", 0.7558, 0.2911, 0.811], ["O", 0.1679, 0.3085, 0.2913], ["O", 0.9794, 0.6318, 0.4401], ["O", 0.7087, 0.642, 0.2818], ["O", 0.1971, 0.03, 0.6814], ["O", 0.7824, 0.9523, 0.3002], ["Ta", 0.3208, 0.9686, 0.6459], ["O", 0.8055, 0.6523, 0.6542], ["O", 0.2827, 0.1985, 0.4525], ["O", 0.9672, 0.1132, 0.3634], ["Ta", 0.2061, 0.6471, 0.6483], ["O", 0.7007, 0.9869, 0.7404], ["O", 0.2629, 0.8215, 0.8995], ["Hf", 0.217, 0.2237, 0.6775], ["O", 0.9373, 0.1236, 0.2101], ["O", 0.4594, 0.1434, 0.4899], ["Ta", 0.1384, 0.6069, 0.4099], ["Ta", 0.7318, 0.9585, 0.3634], ["O", 0.0239, 0.0529, 0.7929], ["Ta", 0.626, 0.4836, 0.6496], ["Hf", 0.3764, 0.56, 0.7161], ["O", 0.3529, 0.0753, 0.5893], ["O", 0.4835, 0.5399, 0.7743], ["O", 0.9054, 0.2511, 0.587], ["O", 0.7216, 0.405, 0.3212], ["Ta", 0.3058, 0.1128, 0.5255], ["Ta", 0.9151, 0.8579, 0.5449], ["O", 0.4747, 0.3392, 0.3672], ["O", 0.3142, 0.5531, 0.6372], ["O", 0.302, 0.9437, 0.7774], ["O", 0.9722, 0.4559, 0.5211], ["Ta", 0.7266, 0.2359, 0.3258], ["O", 0.7457, 0.9862, 0.6349], ["O", 0.4995, 0.3717, 0.2612], ["O", 0.726, 0.7709, 0.5606], ["O", 0.5996, 0.1276, 0.7923], ["Hf", 0.8832, 0.513, 0.5749], ["O", 0.1502, 0.2483, 0.6137], ["Ta", 0.2645, 0.4442, 0.3372], ["O", 0.8563, 0.8864, 0.7122], ["Ta", 0.1002, 0.1341, 0.4105], ["O", 0.3602, 0.8267, 0.6239], ["O", 0.3263, 0.2865, 0.5375], ["O", 0.5619, 0.504, 0.5849], ["O", 0.2054, 0.0962, 0.3597], ["O", 0.1394, 0.7925, 0.6533], ["O", 0.8367, 0.4697, 0.7789], ["O", 0.2458, 0.5635, 0.4489], ["Hf", 0.6683, 0.8402, 0.6859], ["Ta", 0.4773, 0.2576, 0.4268], ["Hf", 0.9748, 0.8277, 0.6716], ["O", 0.7903, 0.3042, 0.8778], ["O", 0.9655, 0.4179, 0.4107], ["O", 0.7522, 0.4816, 0.5145], ["Hf", 0.4105, 0.9397, 0.3525], ["O", 0.9944, 0.1556, 0.6855], ["Hf", 0.9088, 0.0926, 0.7515], ["O", 0.7177, 0.3999, 0.619], ["O", 0.2478, 0.7981, 0.3941], ["O", 0.4067, 0.3529, 0.6484], ["Hf", 0.887, 0.7541, 0.4159], ["O", 0.172, 0.3971, 0.536], ["H", 0.5281, 0.4423, 0.2364], ["H", 0.3982, 0.3244, 0.2624], ["H", 0.7319, 0.7388, 0.2795], ["H", 0.9608, 0.0636, 0.1921], ["H", 0.0385, 0.9844, 0.8098], ["H", 0.7333, 0.3139, 0.9021], ["H", 0.2457, 0.9789, 0.7633], ["H", 0.1926, 0.8182, 0.9209]]}, "structure_after_r2scan": {"lattice_angstrom": [[11.0, 0.0, 0.0], [-5.5, 9.526, 0.0], [0.0, 0.0, 27.744]], "sites_fractional": [["Mo", 0.2585, 0.7178, 0.0566], ["S", 0.925, 0.3846, 0.0003], ["S", 0.9248, 0.3837, 0.113], ["Mo", 0.425, 0.0507, 0.0564], ["S", 0.0907, 0.7171, 0.0008], ["S", 0.0916, 0.7175, 0.113], ["Mo", 0.2582, 0.2178, 0.0563], ["S", 0.925, 0.8844, 0.0004], ["S", 0.9246, 0.8848, 0.113], ["Mo", 0.4249, 0.551, 0.0565], ["S", 0.0916, 0.218, 0.0], ["S", 0.0926, 0.2185, 0.1125], ["Mo", 0.5913, 0.8841, 0.0563], ["S", 0.2583, 0.5514, 0.0002], ["S", 0.2583, 0.551, 0.1128], ["Mo", 0.5916, 0.3844, 0.0564], ["S", 0.2578, 0.0505, 0.0003], ["S", 0.2587, 0.0515, 0.1128], ["Mo", 0.7582, 0.7176, 0.0566], ["S", 0.425, 0.3846, 0.0002], ["S", 0.4248, 0.3842, 0.1127], ["Mo", 0.9251, 0.0516, 0.0564], ["S", 0.5917, 0.7174, 0.0002], ["S", 0.5913, 0.7177, 0.1128], ["Mo", 0.7584, 0.2178, 0.0565], ["S", 0.425, 0.8839, 0.0002], ["S", 0.4252, 0.8845, 0.1128], ["Mo", 0.9244, 0.5504, 0.0568], ["S", 0.5919, 0.2176, 0.0], ["S", 0.5915, 0.2176, 0.1127], ["Mo", 0.0914, 0.8845, 0.0569], ["S", 0.7584, 0.5511, 0.0003], ["S", 0.7577, 0.5506, 0.113], ["Mo", 0.0917, 0.3845, 0.0565], ["S", 0.7583, 0.0512, 0.0], ["S", 0.757, 0.0507, 0.1123], ["O", 0.4081, 0.0577, 0.4054], ["O", 0.7475, 0.6591, 0.8016], ["O", 0.4049, 0.5511, 0.5212], ["O", 0.379, 0.8185, 0.814], ["O", 0.2698, 0.9162, 0.2996], ["O", 0.04, 0.991, 0.2719], ["Hf", 0.2723, 0.3948, 0.4725], ["Ta", 0.9541, 0.252, 0.5187], ["O", 0.0083, 0.5152, 0.6179], ["O", 0.2241, 0.3349, 0.3953], ["Hf", 0.468, 0.9413, 0.755], ["O", 0.8555, 0.2369, 0.7832], ["O", 0.4405, 0.5231, 0.3256], ["O", 0.4487, 0.7691, 0.7178], ["O", 0.9968, 0.9401, 0.4368], ["Hf", 0.6024, 0.5705, 0.515], ["O", 0.2098, 0.3466, 0.7247], ["O", 0.8071, 0.2277, 0.4774], ["O", 0.9202, 0.6978, 0.5669], ["O", 0.1805, 0.5936, 0.7111], ["Ta", 0.2145, 0.8142, 0.8342], ["O", 0.1016, 0.9492, 0.523], ["Ta", 0.5973, 0.4833, 0.7776], ["O", 0.7471, 0.8254, 0.3971], ["O", 0.6526, 0.3101, 0.4255], ["Ta", 0.6075, 0.4816, 0.332], ["O", 0.8758, 0.2497, 0.3025], ["O", 0.5781, 0.1146, 0.3252], ["O", 0.6929, 0.569, 0.3887], ["Ta", 0.9272, 0.6721, 0.7937], ["O", 0.7992, 0.7241, 0.4839], ["O", 0.0501, 0.2213, 0.4634], ["O", 0.0465, 0.8423, 0.8286], ["O", 0.7402, 0.1063, 0.3905], ["Ta", 0.9041, 0.095, 0.6132], ["Ta", 0.8216, 0.4067, 0.4608], ["Hf", 0.9531, 0.121, 0.2789], ["O", 0.9142, 0.0574, 0.5414], ["Ta", 0.1146, 0.9307, 0.3187], ["O", 0.1602, 0.529, 0.3429], ["O", 0.4265, 0.0197, 0.6939], ["O", 0.9439, 0.9323, 0.612], ["O", 0.9792, 0.7388, 0.7339], ["O", 0.5675, 0.3443, 0.82], ["O", 0.0743, 0.6315, 0.8207], ["O", 0.5138, 0.8414, 0.3568], ["O", 0.9777, 0.7749, 0.3511], ["O", 0.4759, 0.4248, 0.4612], ["O", 0.5397, 0.6206, 0.6765], ["O", 0.5954, 0.4169, 0.7146], ["Hf", 0.3131, 0.4277, 0.5835], ["Ta", 0.7284, 0.2838, 0.8111], ["O", 0.1615, 0.288, 0.2897], ["O", 0.9576, 0.6096, 0.4391], ["O", 0.6975, 0.6305, 0.2863], ["O", 0.1676, 0.0196, 0.6814], ["O", 0.7632, 0.9469, 0.2955], ["Ta", 0.2929, 0.9578, 0.6459], ["O", 0.7787, 0.6474, 0.6526], ["O", 0.2574, 0.176, 0.4541], ["O", 0.9547, 0.0874, 0.3603], ["Ta", 0.1753, 0.6361, 0.6477], ["O", 0.6726, 0.9819, 0.7391], ["O", 0.2539, 0.8634, 0.8998], ["Hf", 0.1895, 0.2144, 0.6754], ["O", 0.9291, 0.129, 0.2101], ["O", 0.4471, 0.1462, 0.4948], ["Ta", 0.1114, 0.5875, 0.4025], ["Ta", 0.7114, 0.9406, 0.3599], ["O", 0.9939, 0.0514, 0.7918], ["Ta", 0.6009, 0.4782, 0.6479], ["Hf", 0.3485, 0.548, 0.7137], ["O", 0.3295, 0.0725, 0.5916], ["O", 0.455, 0.5257, 0.7719], ["O", 0.8753, 0.2341, 0.584], ["O", 0.7245, 0.4027, 0.3234], ["Ta", 0.2843, 0.1044, 0.5261], ["Ta", 0.8924, 0.8429, 0.5419], ["O", 0.4595, 0.314, 0.3658], ["O", 0.2878, 0.5469, 0.6353], ["O", 0.2756, 0.9432, 0.7763], ["O", 0.9477, 0.4436, 0.519], ["Ta", 0.7576, 0.2563, 0.347], ["O", 0.7178, 0.9735, 0.6331], ["O", 0.49, 0.3448, 0.2641], ["O", 0.7028, 0.7597, 0.5571], ["O", 0.5739, 0.1189, 0.7928], ["Hf", 0.8566, 0.496, 0.573], ["O", 0.1231, 0.2398, 0.6119], ["Ta", 0.2511, 0.423, 0.3358], ["O", 0.8273, 0.878, 0.7118], ["Ta", 0.078, 0.1137, 0.4105], ["O", 0.3308, 0.8156, 0.6236], ["O", 0.2962, 0.2754, 0.5374], ["O", 0.5351, 0.4948, 0.5828], ["O", 0.1904, 0.075, 0.3631], ["O", 0.1097, 0.7815, 0.6525], ["O", 0.8107, 0.4676, 0.7813], ["O", 0.205, 0.5344, 0.444], ["Hf", 0.6403, 0.8328, 0.6857], ["Ta", 0.4503, 0.2339, 0.4271], ["Hf", 0.9481, 0.8208, 0.6718], ["O", 0.7696, 0.2928, 0.8772], ["O", 0.9121, 0.3974, 0.3969], ["O", 0.7238, 0.4621, 0.5108], ["Hf", 0.4078, 0.9419, 0.3522], ["O", 0.9668, 0.1427, 0.6828], ["Hf", 0.8806, 0.0891, 0.749], ["O", 0.6911, 0.3925, 0.6174], ["O", 0.2263, 0.7739, 0.3898], ["O", 0.3801, 0.3505, 0.6484], ["Hf", 0.8664, 0.7372, 0.4136], ["O", 0.1473, 0.39, 0.5338], ["H", 0.4995, 0.4023, 0.2364], ["H", 0.3903, 0.2814, 0.2681], ["H", 0.7026, 0.7194, 0.28], ["H", 0.908, 0.0623, 0.1846], ["H", 0.0078, 0.9825, 0.809], ["H", 0.7068, 0.255, 0.9043], ["H", 0.2192, 0.9765, 0.7607], ["H", 0.1892, 0.8536, 0.925]]}, "definitions": "The barrier for holes is the channel's valence edge less the insulator's, and that for electrons is the insulator's conduction edge less the channel's. By our own rule, the glass's valence edge passes over one filled level for every 20 anions, which in oxides usually puts it 0.2 to 0.7 eV under the highest, and with nitrogen can put it further. Its conduction edge passes over up to as many empty levels that are spread over fewer than ten atoms.", "run_times": ["r²SCAN and HSE06 on the channel in our DFT code, 2 runs (3 to 12 atoms): 8 to 30 s each on 16 vCPUs (AMD EPYC, Intel Xeon).", "melt, quench and vibrations of the glass with PET-MAD, 6 runs (99 atoms): 2,014 to 2,420 s each on 4 vCPUs (AMD EPYC).", "r²SCAN relaxation of the glass in our DFT code, 6 runs (99 atoms): 110 to 450 s each on 16 vCPUs (AMD EPYC, Intel Xeon).", "levels of the glass in our DFT code, once with HSE06 and twice with dielectric-dependent PBE0, 6 runs (99 atoms): 310 to 580 s each on 16 vCPUs (AMD EPYC, Intel Xeon).", "melt and quench of the film with PET-MAD, 16 runs (121 atoms): 1,759 to 2,041 s each on 4 vCPUs (AMD EPYC).", "relaxation of the sheet on the film with PET-MAD and D3, 16 runs (157 atoms): 407 to 778 s each on 4 vCPUs (AMD EPYC, Intel Xeon).", "r²SCAN+rVV10 relaxation of the stack in our DFT code, 16 runs (157 atoms): 81 to 252 s each on 16 vCPUs (AMD EPYC, Intel Xeon)."]}